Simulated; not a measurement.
{"formula": "SnO(SO4)", "space_group": "C2/c", "property": "Seebeck coefficient against doping and temperature", "of": {"carriers": "electrons"}, "method": {"name": "Boltzmann equation at a constant relaxation time, on HSE06's bands with spin–orbit coupling, as our own script fitted them to its levels and r²SCAN's", "program": "The DFT code and BoltzTraP2 26.3.1", "known_error": "In our only tests with gaps over 1 eV in r²SCAN, on three oxides and TiCoSb, whose gaps reach 2.2 eV, it fell short of all 14 measured coefficients, typically by a third."}, "notes": ["BoltzTraP2 interpolated the bands from 146 k-points that symmetry leaves distinct, and misses further points near the edges by about 1 meV.", "Each mass is that of one parabolic band with as many electrons and the same conductivity or Seebeck coefficient.", "The values without an axis are for grains of all orientations side by side. In so low a symmetry the axes are the conductivity's principal ones, which are found anew at each doping and temperature.", "While one sign of carrier conducts, the coefficient depends on how the relaxation time changes with energy, and not on its length. The second set of values has scattering in proportion to the density of states, which in doped crystals missed measurements by more, nearly always falling short, and sometimes had the wrong sign.", "The highest power factor is sought among the dopings of 10¹⁷ to 10²¹ per cm³ that give the coefficient the carriers' own sign, and leave the Fermi level within 0.5 eV of the gap.", "Doping only moves the Fermi level in the static crystal's bands, which is crude at 10²¹ per cm³. Phonon drag and polarons are left out, and whether the crystal can be so doped or so heated isn't calculated.", "The remaining notes are on the crystal's structure and ground state.", "The gap in r²SCAN is typically 20 to 30% too narrow, by our tests."], "caution": "Some of these results are doubtful; see the notes after them.", "values": {"net_doping_per_cm3": [1e+18, 1e+19, 1e+20, 1e+21], "seebeck_coefficient_microvolt_per_K": {"300 K": [-430, -237, -82, null], "600 K": [-520, -324, -144, null], "900 K": [-574, -377, -190, -62]}, "seebeck_coefficient_with_scattering_by_density_of_states_microvolt_per_K": {"300 K": [-379, -191, -54, null], "600 K": [-470, -274, -103, null], "900 K": [-521, -324, -140, -19]}, "seebeck_coefficient_by_axis_microvolt_per_K": {"best conducting": {"300 K": [-431, -238, -84, null], "600 K": [-523, -326, -147, null], "900 K": [-579, -382, -195, -71]}, "second": {"300 K": [-429, -236, -81, null], "600 K": [-518, -322, -142, null], "900 K": [-571, -374, -186, -51]}, "third": {"300 K": [-429, -236, -81, null], "600 K": [-518, -322, -142, null], "900 K": [-571, -374, -186, -53]}}, "conductivity_over_relaxation_time_1e18_per_ohm_m_s": {"300 K": [0.046, 0.46, 4.4, null], "600 K": [0.044, 0.44, 4.3, null], "900 K": [0.043, 0.42, 4.1, 33]}, "conductivity_over_relaxation_time_by_axis_1e18_per_ohm_m_s": {"best conducting": {"300 K": [0.059, 0.59, 5.8, null], "600 K": [0.058, 0.58, 5.6, null], "900 K": [0.056, 0.56, 5.5, 49]}, "second": {"300 K": [0.04, 0.4, 3.8, null], "600 K": [0.038, 0.38, 3.6, null], "900 K": [0.036, 0.36, 3.5, 25]}, "third": {"300 K": [0.039, 0.39, 3.7, null], "600 K": [0.037, 0.37, 3.6, null], "900 K": [0.035, 0.35, 3.4, 25]}}, "fermi_level_above_the_conduction_band_bottom_eV": {"300 K": [-0.06, 0.0, 0.12, null], "600 K": [-0.18, -0.06, 0.1, null], "900 K": [-0.33, -0.14, 0.07, 0.49]}, "conductivity_mass_in_electron_masses": {"300 K": [0.61, 0.61, 0.64, null], "600 K": [0.63, 0.64, 0.66, null], "900 K": [0.66, 0.66, 0.68, 0.85]}, "seebeck_mass_in_electron_masses": {"300 K": [0.61, 0.61, 0.62, null], "600 K": [0.62, 0.62, 0.62, null], "900 K": [0.62, 0.63, 0.63, 0.7]}, "highest_power_factor_over_relaxation_time_1e10_W_per_m_K2_s": {"300 K": 3.3, "600 K": 9.0, "900 K": 16}, "doping_at_that_power_factor_per_cm3": {"300 K": 4e+19, "600 K": 1e+20, "900 K": 2e+20}, "seebeck_coefficient_at_that_power_factor_microvolt_per_K": {"300 K": -130, "600 K": -137, "900 K": -136}, "gap_of_these_bands_eV": 4.94}, "structure": {"cell": {"a": 6.978, "b": 8.288, "c": 7.085, "beta": 115.76}, "sites": [["Sn", "4a", 0, 0, 0], ["S", "4e", 0, 0.3361, 0.25], ["O", "4e", 0, 0.9103, 0.25], ["O", "8f", 0.0891, 0.2345, 0.1355], ["O", "8f", 0.1696, 0.4394, 0.4004]], "relaxed_in": "r²SCAN", "starting_structure": "a calculated one from the Alexandria database"}, "ground_state": {"method": "r²SCAN", "program": "dft", "energy_above_hull_meV_per_atom": 24, "magnetic_order": "none"}, "notes_on_the_results": {"notes": ["The bands are r²SCAN's, corrected by a fit to HSE06's own levels at 41 k-points. Near the edges the fit misses a point that is left out of it by about 6 meV, on average.", "The bands have a gap of 4.94 eV, against a gap of 3.75 eV in r²SCAN with spin–orbit coupling.", "Within 0.3 eV of their bottom, the conduction bands have minima at Γ (one valley).", "A null Seebeck coefficient at one doping is where the Fermi level would lie over 0.5 eV beyond the gap, which wasn't calculated."]}, "run_times": {"this_property": ["r²SCAN+SOC single point with band energies, 5 runs (14 atoms, 63 k-points): from 9 s (bands at 4 k-points) to 19 s (bands at 76 k-points) on 16 vCPUs, summing to 75 s.", "Gaussian-process model of a hybrid's correction to the bands, 3 runs: 1 to 2 s each on 4 vCPUs (Intel Xeon), summing to 5 s.", "HSE06+SOC single point with band energies, 2 runs (14 atoms, 3×3×3 k-mesh, light settings): 50 s (bands at 18 k-points) and 54 s (bands at 13 k-points) on 16 vCPUs (AMD EPYC).", "BoltzTraP2, band interpolation and Boltzmann transport (14 atoms, 10 bands, 146 irreducible k-points): 6 s on 4 vCPUs (Intel Xeon).", "BoltzTraP2, band interpolation and search for valleys (14 atoms, 10 bands, 146 irreducible k-points): 3 s on 4 vCPUs (Intel Xeon).", "Together these used 49 vCPU-minutes."]}}